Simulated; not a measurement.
{"formula": "Sc4AsP3", "space_group": "Cmmm", "property": "plasma frequency and Fermi velocity", "method": {"name": "r²SCAN", "program": "The DFT code and BoltzTraP2 26.3.1", "known_error": "In our tests on 28 metals, its plasma frequencies missed the measured ones by 13% in the median and were mostly too high, most of all in the magnets Fe and FeSn, at 1.7 and 2.6 times the measured."}, "notes": ["BoltzTraP2 interpolated the bands from 11664 irreducible k-points. The sums over the Fermi surface are at 300 K, without spin–orbit coupling. The plasma frequency is Drude's, unscreened. All electrons are taken to have one mean free path λ, which isn't calculated. Correlations that make electrons heavier are left out."], "caution": "Some of these results are doubtful; see the notes after them.", "structure": {"cell": {"a": 7.58, "b": 10.716, "c": 3.787}, "sites": [["Sc", "4g", 0.2451, 0, 0], ["Sc", "4j", 0, 0.2476, 0.5], ["As", "2c", 0.5, 0, 0.5], ["P", "2d", 0, 0, 0.5], ["P", "4e", 0.25, 0.25, 0]], "relaxed_in": "r²SCAN", "starting_structure": "a calculated one from the Alexandria database"}, "values": {"plasma_frequency_eV": 2.43, "rms_fermi_velocity_1e5_m_per_s": 6.48, "resistivity_times_mean_free_path_1e-16_ohm_m2": 55.7, "lowest_plasma_frequency_eV": 2.33, "highest_plasma_frequency_eV": 2.63, "resistivity_times_mean_free_path_along_best_axis_1e-16_ohm_m2": 48.9, "resistivity_times_mean_free_path_along_worst_axis_1e-16_ohm_m2": 59.9}, "ground_state": {"method": "r²SCAN", "program": "dft", "energy_above_hull_meV_per_atom": 4, "magnetic_order": "none"}, "notes_on_the_results": {"notes": ["The plasma frequency is 2.63 eV along b, 2.33 along a and 2.33 along c, with a root mean square of 2.43. On their own k-mesh, these sums have 0.10 states per eV and atom at the Fermi level.", "The resistivity times λ is 48.9 × 10⁻¹⁶ Ω m² along b, 59.7 along a and 59.9 along c, with a harmonic mean of 55.7.", "These figures aren't quite converged: between the two densest k-meshes that were used, the lowest, the middle and the highest plasma frequency differ by 0.10, 0.11 and 0.02 eV, and their root mean square by 3%."]}, "run_times": {"this_property": ["r²SCAN single point with band energies (8 atoms, 324 k-points, bands at 88 k-points): 13 s on 4 vCPUs (AMD EPYC).", "r²SCAN single point with band energies, 15 runs (8 atoms, 324 k-points): from 9 s (bands at 230 k-points) to 53 s (bands at 2,333 k-points) on 16 vCPUs (AMD EPYC), summing to 6.8 min.", "BoltzTraP2, band interpolation and Boltzmann transport, 4 runs (8 atoms, 5 bands): from 7 s (553 irreducible k-points) to 15 s (1,458 irreducible k-points) on 4 vCPUs (AMD EPYC), summing to 41 s.", "BoltzTraP2, band interpolation and Boltzmann transport, 2 runs (8 atoms, 5 bands): 70 s (4,176 irreducible k-points) and 9.6 min (11,664 irreducible k-points) on 32 vCPUs (AMD EPYC).", "Together these used 7.6 vCPU-hours."]}}